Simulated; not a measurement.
{"property": "capture of carriers at a defect's level", "host": "wurtzite AlN", "formula": "AlN", "space_group": "P6_3mc", "defect": "Ga on a site of Al next to a vacancy of Al", "symbol": "Ga_Al–v_Al", "level": "(+1/0)", "series": ["Capture at the levels of Ga_Al–v_Al in wurtzite AlN", "Capture at the (+1/0) level of Ga_Al in wurtzite AlN, alone and with a neighbouring defect", "Capture at the (+1/0) level of v_Al in wurtzite AlN, alone and with a neighbouring defect"], "method": "Every value is calculated by DFT, and not measured, in our plane-wave PAW DFT code. Each is under its method's name: the screened hybrid HSE06; DD-r²SCAN, which is r²SCAN with a share of 1/ε∞ = 0.236 of unscreened exact exchange; the middle-range hybrid HISS; or plain r²SCAN, whose gap is too narrow. The cell has 160 sites, on r²SCAN's lattice, with one mean-value k-point and smooth cutoffs centred on 480 eV (HSE06 and HISS) and 510 eV (DD-r²SCAN and r²SCAN). Each charge's start came from a search of many sites, shapes and spins in r²SCAN and HSE06, on an earlier build. HSE06 relaxed those starts. To find two states that a downhill path joins, one charge's structure is then given the other charge and relaxed. Each method relaxed both states at those spins, and followed each along the line through the minima, with closed shells kept unpolarised. Lower electronic states were searched for at both minima's structures, and not at the other points. The points take a looser SCF tolerance than the default, which moved a test's energy by under 0.2 meV. Where the carrier leaves its orbital on the defect, the difference of the two curves is extended as a straight line. Levels have Kumagai and Oba's correction (Phys. Rev. B 89, 195205), and count from that method's own band edges. The ions beyond the cell are added, as a second vibration that a point charge displaces, to the relaxation energies, Huang–Rhys factors, light, barriers and cross-sections. Cross-sections follow Alkauskas, Yan and Van de Walle (Phys. Rev. B 90, 075202), on each method's anharmonic curves. All take HSE06's electron–phonon coupling with the bands within 26 meV of the edge, uncorrected for the cell's charge, and a point charge's Sommerfeld factor at HSE06's harmonic mean mass. That analysis is by our own code. There is no spin–orbit coupling, dispersion term, vibrational entropy or narrowing of the gap by vibrations.", "lab_check": {"result": "This kind missed most of the marks that were set before it was compared with measurements. Only its levels passed. The figures are HSE06's, mostly for Si, Ge and GaN, and no gate oxide or silicon nitride was checked.", "levels": "Passed in HSE06 and DD-r²SCAN, and missed in the other two. 55 of 57 were found, and missed by 0.13 eV on average (10% of the gap), and by up to 0.67. DD-r²SCAN's missed by 0.13, HISS's by 0.18 and r²SCAN's by 0.28. Differences within a host missed by 0.14 eV, which is 90% of their mean size, though those over 0.2 eV had the right sign in 93% of pairs. The only three in oxides (Ga₂O₃ and ZnO) were all about 0.4 eV too shallow (34 to 71% of their depth). HSE06's gaps of GaN and AlN are 8% too narrow, and the other hybrids' 5 to 16% too wide. Oxides' gaps may be further off.", "relaxation_energies": "Missed. 20 were too large by 0.17 eV on average (53% of the measured mean), as an offset and not a factor, and the other hybrids' were larger still. In GaN about 0.07 eV of that comes from how the measured ones are defined. Changes within a host were good to 28%, and those over 0.1 eV had the right sign in 96% of pairs. Ten phonon energies were 37% too low, largely as they leave out the ions beyond the cell.", "light": "Missed. All 16 energies were too low, by 0.45 eV on average (17%; DD-r²SCAN's missed by 12% and HISS's by 11%) and by up to 1.3 in ZnO, though changes over 0.2 eV within a host all had the right sign. Ten widths in GaN were within 11% on average, but their order was unreliable.", "cross_sections": "Missed badly. 30 of 44 got a value. The 16 that release under three times their relaxation energy were off by a median factor of 10, and by up to 10⁵. The other 14 were off by a median factor of about 6,000, and by up to 10¹⁰ or more, nearly all too low, as were all 7 at attractive centres.", "barriers": "Missed. The cross-sections' own had a value for only 11, which missed by 0.02 eV on average, or as much as their size. Of the 16 classical barriers on the curves, 8 were under 0.1 eV, and the rest were 0.12 to 2.3 eV. So a high barrier or a small cross-section here doesn't show that the real capture is slow."}, "known_error": "A random sample, of 69 levels of 25 defects, was repeated in HSE06 in a cell about twice as large, at one k-point. In gaps over 2 eV the levels moved by 0.3% of the gap on average, the relaxation energies by 1.5% of their mean and the barriers by 5% of theirs. In narrower gaps those were 1.3%, 7% and 27%, the last mostly in a few cases. Cross-sections typically moved under twofold, but at worst by over 10⁵ (in Ge). By the later, fuller set of those repeats, about one in nine distances between the minima, and one in seven Huang–Rhys factors, moved by 10% or more. Searching 26 crossings in all coordinates changed their barriers by about 20% of their mean, and lowered 5 by over 0.1 eV. In a small cell, VASP's HSE06 repeated 172 sums of the two relaxation energies to 0.3% of their mean in the wider gaps, and to 0.5% in the narrower. In one more it ended in another electronic state, and was 55% higher. A barrier that rests on an extended curve is rough. Searching 61 defects again, with three times the random moves, found a lower state at 7 of their 183 stable charges (4%).", "definitions": "Q is the mass-weighted distance along the straight line from the higher charge's minimum (x = 0) to the lower's (x = 1). A charge's relaxation energy is its energy at the other's structure above its own minimum. Its phonon energy is from the cell's curvature along Q about that minimum, and its Huang–Rhys factor counts the phonons in its relaxation. A barrier on the curves is the least classical energy at which the two states meet, with the carrier at its band's edge. Tunnelling or a crossing off the line can make a real activation energy far lower, and a repulsive centre's field adds to it. Marcus's is (released − λ)²/4λ, for the mean relaxation energy λ, where the two are within twofold. A capture is inverted if it releases more than the final charge's relaxation energy. Light's energies are vertical ones, between the level and that band's edge. They're given where they lie in the gap and both charges keep the carrier on the defect, and don't show that it glows. A width is at half height, for a Gaussian. It takes one vibration along the line for all those in the cell, and so is narrower than they would give wherever soft and stiff ones both take part. A cross-section is for direct capture by many phonons alone, into one final structure, and is the coefficient over √(3kT/m), with the density-of-states mass. It leaves out capture through excited or hydrogen-like states, other vibrations, Auger capture and light, so a real one can be far larger. The carrier is taken to be in its band, though many oxides trap holes by themselves. A host's atom between the sites, with an empty site beside it, has sometimes just swung aside by about 1 Å, with its bonds whole. A small v is a vacancy.", "notes_with_values_in_HSE06_unless_they_name_another_method": ["Some of these results are doubtful; see the notes after them."], "band_gap_eV": {"HSE06": 5.59, "DD-r²SCAN": 6.65, "HISS": 6.62, "r²SCAN": 4.91}, "level_above_valence_band_eV": {"HSE06": 1.01, "DD-r²SCAN": 1.66, "HISS": 1.68, "r²SCAN": 0.34}, "distance_between_the_minima_u½Å": {"HSE06": 0.93, "DD-r²SCAN": 1.01, "HISS": 1.07, "r²SCAN": 0.82}, "longest_move_of_an_atom_Å": {"HSE06": 0.07, "DD-r²SCAN": 0.1, "HISS": 0.1, "r²SCAN": 0.05}, "part_of_each_relaxation_energy_from_ions_beyond_the_cell_eV": 0.2, "states": [{"charge": 1, "net_spin_μB": 2, "structure_in_HSE06": "One Ga lies on a 4-fold site of Al, with 4 N at 1.92 to 1.94 Å. A 4-fold site of Al is empty, 3.09 Å from the Ga.", "relaxation_energy_eV": {"HSE06": 0.45, "DD-r²SCAN": 0.63, "HISS": 0.77, "r²SCAN": 0.39}, "phonon_energy_meV": {"HSE06": 49, "DD-r²SCAN": 59, "HISS": 63, "r²SCAN": 49}, "Huang_Rhys_factor": {"HSE06": 6.8, "DD-r²SCAN": 9.1, "HISS": 11.0, "r²SCAN": 5.7}}, {"charge": 0, "net_spin_μB": 3, "structure_in_HSE06": "One Ga lies on a 4-fold site of Al, with 4 N at 1.92 to 1.95 Å. A 4-fold site of Al is empty, 3.06 Å from the Ga.", "relaxation_energy_eV": {"HSE06": 0.44, "r²SCAN": 0.4}, "phonon_energy_meV": {"HSE06": 49, "DD-r²SCAN": 54, "HISS": 62, "r²SCAN": 50}, "Huang_Rhys_factor": {"HSE06": 6.8, "DD-r²SCAN": 7.3, "HISS": 8.0, "r²SCAN": 5.8}}], "electron_capture": {"reaction": "Ga_Al–v_Al(+1) + e⁻ → Ga_Al–v_Al(0)", "centre": "attractive", "energy_released_eV": {"HSE06": 4.59, "DD-r²SCAN": 4.98, "HISS": 4.94, "r²SCAN": 4.57}, "barrier_rests_on_an_extended_curve_in": "DD-r²SCAN and HISS", "barrier_on_the_curves_eV": {"HSE06": "over 2.5", "DD-r²SCAN": "over 2.5", "HISS": "over 2.5", "r²SCAN": "over 2.5"}, "Marcus's_barrier_eV": {"HSE06": "over 2.5", "DD-r²SCAN": "over 2.5", "HISS": "over 2.5", "r²SCAN": "over 2.5"}, "emitted_light_eV": {"HSE06": 4.14, "DD-r²SCAN": 4.49, "HISS": 4.36, "r²SCAN": 4.17}, "its_width_at_0_K_eV": {"HSE06": 0.44, "r²SCAN": 0.43}, "absorbed_light_that_frees_the_carrier_eV": {"HSE06": 5.03, "DD-r²SCAN": 5.62, "HISS": 5.7}, "doubts_on_the_cross_section": "In HSE06 the capture releases over three times its relaxation energy, where one vibration gives far too little, and other routes usually take over. The coupling along the line is very weak, as it is where symmetry forbids it, so other vibrations, or a band just past the edge, may carry the capture. An attractive centre often captures much faster through its hydrogen-like states.", "direct_multiphonon_cross_section_at_300_K_cm²": {"HSE06": "under 1e-24", "DD-r²SCAN": "under 1e-24", "HISS": "under 1e-24", "r²SCAN": "under 1e-24"}, "in_HSE06": {"coupling_eV_per_u½Å": 0.0033, "coupling_taken_at": "Ga_Al–v_Al(+1)", "Sommerfeld_factor_at_300_K": 11.0}}, "hole_capture": {"reaction": "Ga_Al–v_Al(0) + h⁺ → Ga_Al–v_Al(+1)", "centre": "neutral", "energy_released_eV": {"HSE06": 1.01, "DD-r²SCAN": 1.66, "HISS": 1.68, "r²SCAN": 0.34}, "barrier_on_the_curves_eV": {"r²SCAN": 0.0}, "Marcus's_barrier_eV": {"HSE06": 0.18, "DD-r²SCAN": 0.53, "HISS": 0.37, "r²SCAN": 0.0}, "emitted_light_eV": {"HSE06": 0.56, "DD-r²SCAN": 1.03, "HISS": 0.91}, "its_width_at_0_K_eV": {"HSE06": 0.44, "DD-r²SCAN": 0.53, "HISS": 0.58}, "absorbed_light_that_frees_the_carrier_eV": {"HSE06": 1.45, "DD-r²SCAN": 2.16, "HISS": 2.26, "r²SCAN": 0.74}, "direct_multiphonon_cross_section_at_300_K_cm²": {"HSE06": 3.7e-16, "DD-r²SCAN": 1.3e-17, "HISS": 7.8e-17, "r²SCAN": 4.4e-15}, "its_range_among_the_hybrids_in_decades": 1.5, "in_HSE06": {"coupling_eV_per_u½Å": 0.042, "coupling_taken_at": "Ga_Al–v_Al(+1)", "Sommerfeld_factor_at_300_K": 1.0, "coefficient_at_300_K_cm³_per_s": 3.5e-09, "cross_section_cm²": {"150 K": 4e-16, "450 K": 4.4e-16}, "its_activation_energy_near_300_K_eV": 0.01}}, "agreement_between_methods": {"the_level_lies": {"in the gap's lower half": "HSE06, DD-r²SCAN, HISS and r²SCAN"}, "the_lower_barrier_on_the_curves_is": {"the hole's": "HSE06, DD-r²SCAN, HISS and r²SCAN"}, "the_electron's_capture_is": {"inverted": "HSE06, DD-r²SCAN, HISS and r²SCAN"}, "the_hole's_capture_is": {"inverted": "HSE06, DD-r²SCAN and HISS", "not inverted": "r²SCAN"}, "range_of_λ_among_the_hybrids_as_percent_of_its_mean": 41}, "atoms_in_HSE06": {"bonds_and_near_distances_that_change_most_Å_from_+1_to_0": ["N4–N5 3.413 → 3.308", "N5–N6 3.468 → 3.366", "N7–N5 3.474 → 3.374", "N5–Al1 1.892 → 1.856", "Al2–N5 1.892 → 1.857", "Al3–N5 1.891 → 1.856", "Al3–N10 1.892 → 1.915", "Al1–N8 1.891 → 1.914", "Al2–N9 1.892 → 1.914"], "shortest_distances_between_a_vacancy's_neighbours_Å": ["N–N 3.41 → 3.31 (3.07 in the perfect crystal)", "N–N 3.47 → 3.37 (3.07 in the perfect crystal)", "N–N 3.47 → 3.37 (3.07 in the perfect crystal)", "N–N 3.53 → 3.45 (3.11 in the perfect crystal)", "N–N 3.54 → 3.45 (3.11 in the perfect crystal)", "N–N 3.54 → 3.46 (3.11 in the perfect crystal)"], "columns": "atom | place at x = 0, in Å from the defect's middle | move to x = 1, in Å | moments at x = 0 and 1, in μB | Bader charges likewise", "nearest_atoms": ["Ga1 | -0.78 0.45 -1.26 | 0.01 -0.01 0.03 | 0.03 0.02 | 1.70 1.69", "N1 | 0.81 -0.47 -1.82 | 0.00 0.00 -0.02 | 0.03 0.01 | -2.26 -2.27", "N2 | -2.37 -0.47 -1.84 | 0.00 0.00 0.00 | 0.01 0.01 | -2.27 -2.28", "N3 | -0.78 2.29 -1.84 | 0.00 -0.01 0.00 | 0.01 0.01 | -2.27 -2.28", "N4 | -0.99 0.57 0.66 | 0.05 -0.03 0.02 | 0.74 0.62 | -1.57 -1.69", "N5 | 0.77 -0.45 3.40 | 0.00 0.00 -0.07 | -0.69 0.48 | -1.75 -2.01", "N6 | 2.54 0.57 0.59 | -0.04 -0.03 0.02 | 0.73 0.62 | -1.74 -1.87", "N7 | 0.77 -2.49 0.59 | 0.00 0.05 0.02 | 0.73 0.63 | -1.74 -1.86", "Al1 | 2.38 0.48 3.77 | -0.04 -0.02 -0.03 | -0.02 0.02 | 2.48 2.48", "Al2 | 0.77 -2.30 3.77 | 0.00 0.04 -0.03 | -0.02 0.02 | 2.48 2.48", "Al3 | -0.83 0.48 3.77 | 0.04 -0.02 -0.03 | -0.02 0.02 | 2.48 2.48", "N8 | 2.33 0.45 5.66 | 0.01 0.00 -0.01 | -0.04 0.02 | -2.46 -2.47", "N9 | 0.78 -2.25 5.66 | 0.00 -0.01 -0.01 | -0.04 0.02 | -2.46 -2.47", "N10 | -0.78 0.45 5.66 | -0.01 0.00 -0.01 | -0.04 0.02 | -2.46 -2.47"]}, "curves_in_HSE06": {"columns": "x | Q in u½Å | the cell's energy in eV above its own minimum, of Ga_Al–v_Al(+1) | of Ga_Al–v_Al(0). Brackets mark a point that the curve leaves out, as one charge's electrons are changing their state there or before it, and a dash one that wasn't obtained.", "points": ["-3.26 | -3.03 | 2.596 | 4.303", "-2.38 | -2.22 | 1.397 | 2.739", "-1.56 | -1.45 | 0.598 | 1.576", "-0.75 | -0.70 | 0.140 | 0.745", "0.00 | 0.00 | 0.000 | 0.245", "0.25 | 0.23 | 0.016 | 0.138", "0.50 | 0.46 | 0.062 | 0.061", "0.75 | 0.70 | 0.140 | 0.015", "1.00 | 0.93 | 0.249 | 0.000", "1.75 | 1.63 | 0.762 | 0.141", "2.55 | 2.37 | 1.601 | 0.602", "3.35 | 3.12 | (2.726) | 1.402", "4.20 | 3.90 | (3.802) | 2.601"]}, "host_crystal": {"primitive_cell_Å": ["3.1071 0.0000 0.0000", "-1.5536 2.6908 0.0000", "0.0000 0.0000 4.9789"], "supercell_matrix": [[-4, 0, 0], [1, -2, 2], [2, 5, 0]], "nearest_image_Å": 12.4, "means_over_directions_in_r²SCAN": {"optical_permittivity": 4.24, "static_permittivity": 8.23, "mean_longitudinal_optical_phonon_meV": 113}, "masses_of_one_band_and_valley_in_HSE06": {"electron": {"density_of_states": 0.3, "harmonic_mean": 0.3}, "hole": {"density_of_states": 1.6, "harmonic_mean": 0.64}}}, "notes_on_the_results": {"notes_with_values_in_HSE06_unless_they_name_another_method": ["Ga_Al–v_Al(+1) has opposed moments, and may be a broken-symmetry stand-in for its true spin state.", "One carrier changes the net spin by only 1 μB, so no single capture joins the two charges' lowest states.", "In DD-r²SCAN and HISS Ga_Al–v_Al(0) changes its electronic state on the way to the conduction band, probably as its remaining hole hops to the carrier's atom. Its curve is extended from before that change."]}, "run_times": ["HSE06 relaxation and search for lower electronic states in our DFT code, 3 runs (159 atoms): 21 to 25 s each on one H100.", "HSE06 in our DFT code: both charges' relaxations, the points of both curves, and the searches for lower electronic states (159 atoms): 145 s on one H100.", "HSE06 relaxation of the perfect supercell, and band edges in the primitive cell, in our DFT code (160 atoms): 16 s on one H200.", "HSE06 electron–phonon couplings with the band edges in our DFT code (159 atoms): 54 s on one H100.", "DD-r²SCAN in our DFT code: both charges' relaxations, the points of both curves, and the searches for lower electronic states (159 atoms): 170 s on one H100.", "DD-r²SCAN relaxation of the perfect supercell, and band edges in the primitive cell, in our DFT code (160 atoms): 17 s on one H200.", "HISS in our DFT code: both charges' relaxations, the points of both curves, and the searches for lower electronic states (159 atoms): 191 s on one H100.", "HISS relaxation of the perfect supercell, and band edges in the primitive cell, in our DFT code (160 atoms): 34 s on one H200.", "r²SCAN in our DFT code: both charges' relaxations, the points of both curves, and the searches for lower electronic states (159 atoms): 642 s on 32 vCPUs (AMD EPYC 9755).", "r²SCAN relaxation of the perfect supercell, and band edges in the primitive cell, in our DFT code (160 atoms): 12 s on one H200."]}